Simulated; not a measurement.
{"formula": "Y5Rh4Zn", "space_group": "P4/mmm", "property": "Bader charges", "method": {"name": "r²SCAN, with Bader's analysis of the density", "program": "our DFT code", "known_error": "In our tests on over 100 crystals, our DFT code's and VASP's mean charges of an element differed by 0.01 e in the median, and by about 0.3 e at most, in perchlorates, where our DFT code's match a calculation with all the electrons."}, "notes": ["Sites are numbered by element in the order of the structure's list, and are given only where an element's atoms differ by 0.05 e or more.", "A Bader charge is not an oxidation state: in a salt it's usually smaller, and in an alloy it also counts how the atoms share the space.", "Our own script averages the atoms' charges, and gives any maximum of the density on a bond between two like atoms of a non-metal or metalloid to those atoms.", "Electrons between the atoms, as in an electride, count as an atom's unless the density has a maximum there."], "values": {"mean_charges_e": {"Y": 1.59, "Rh": -1.69, "Zn": -1.21}, "charges_of_unlike_sites_e": {"Y1": 1.62, "Y2": 1.61, "Y3": 1.56, "Rh1": -1.64, "Rh2": -1.74}, "mean_basin_volumes_Å3": {"Y": 15.1, "Rh": 26.0, "Zn": 25.0}}, "structure": {"cell": {"a": 3.439, "c": 17.289}, "sites": [["Y", "1a", 0, 0, 0], ["Y", "2g", 0, 0, 0.1968], ["Y", "2g", 0, 0, 0.3924], ["Rh", "2h", 0.5, 0.5, 0.0986], ["Rh", "2h", 0.5, 0.5, 0.2961], ["Zn", "1d", 0.5, 0.5, 0.5]], "relaxed_in": "r²SCAN", "starting_structure": "a calculated one from the Alexandria database"}, "ground_state": {"method": "r²SCAN", "program": "our DFT code", "energy_above_hull_meV_per_atom": 10, "magnetic_order": "none"}, "run_times": {"this_property": ["Our DFT code, r²SCAN single point with Bader charges (10 atoms, 392 k-points): 25 s on 4 vCPUs (AMD EPYC)."]}}